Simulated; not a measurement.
{"formula": "AgTe", "space_group": "Pnma", "property": "relaxed structure and ground state", "method": {"name": "r²SCAN+rVV10", "program": "dft", "spin_orbit_shift_from": {"band gap": "r²SCAN+rVV10+SOC", "formation energy": "r²SCAN+rVV10+SOC"}, "in_general": "The crystal is relaxed with density functional theory in a plane-wave PAW code, using r²SCAN+rVV10, with spin. That is r²SCAN, a meta-GGA functional, with the nonlocal rVV10 term for dispersion forces. DFT starts from a learned potential's guess (PET-MAD or PET-OMat) where that lies near the starting structure, and from the starting structure too where the guess goes far. A few collinear magnetic orders are tried wherever a moment survives, and the relaxation keeps the starting symmetry unless such an order lowers it. All this is at 0 K, for perfectly ordered crystals, without zero-point energy, spin–orbit coupling or a Hubbard U."}, "structure": {"cell": {"a": 19.889, "b": 8.942, "c": 4.656}, "sites": [["Ag", "4c", 0.0579, 0.25, 0.2106], ["Ag", "4c", 0.3457, 0.25, 0.2152], ["Ag", "8d", 0.0688, 0.0039, 0.6088], ["Te", "4c", 0.2402, 0.25, 0.8106], ["Te", "4c", 0.4747, 0.25, 0.7989], ["Te", "8d", 0.1586, 0.0227, 0.069]], "relaxed_in": "r²SCAN+rVV10", "starting_structure": "a measured one from the Crystallography Open Database", "before_relaxation": {"space_group": "Pnma", "cell": {"a": 20.1, "b": 8.882, "c": 4.614}, "sites": [["Ag", "4c", 0.0513, 0.25, 0.1669], ["Ag", "4c", 0.3442, 0.25, 0.2433], ["Ag", "8d", 0.0656, 0.0201, 0.6499], ["Te", "4c", 0.2368, 0.25, 0.851], ["Te", "4c", 0.4664, 0.25, 0.8417], ["Te", "8d", 0.1578, 0.0228, 0.0999]]}}, "values": {"volume_Å3_per_atom": 25.88, "density_g_per_cm3": 7.55, "formation_energy_eV_per_atom": -0.053, "cohesive_energy_eV_per_atom": 2.89, "band_gap_eV": 0.54, "least_direct_gap_eV": 0.57, "formation_energy_with_spin_orbit_eV_per_atom": -0.046, "band_gap_with_spin_orbit_eV": 0.49, "magnetic_order": "none"}, "measured": ["Measured at an unlisted temperature: a = 20.100 Å, b = 8.882 Å and c = 4.614 Å (Bindi et al., American Mineralogist 89, 1043, 2004; COD 9003495). The relaxed volume is 0.5% larger. In the measured cell, the relaxed fractional coordinates put every atom within 0.26 Å of its measured place. One Ag atom's 2 nearest Ag in the measured crystal lie at a mean of 3.04 Å, and in the relaxed one the same atoms lie at a mean of 2.88 Å. Either the calculation or the measurement may be at fault, since published coordinates are often much less sure than the cell."], "notes_on_the_results": {"notes": ["Relaxed AgTe: space group Pnma, 32 atoms in the primitive cell, 25.88 Å³ per atom, 7.55 g/cm³", "Neighbours: Ag1 has 4 Te (1 at 2.82, 1 at 2.89 and 2 at 2.93 Å) and 6 Ag (2 at 2.89, 2 at 3.49 and 2 at 3.57 Å). Ag2 has 5 Te at 2.82 to 3.48 Å and 2 Ag at 2.88 Å [1 more Te at 3.74 Å]. Ag3 has 4 Te at 2.79 to 3.09 Å and 5 Ag (3 at 2.88 to 2.92 and 2 at 3.49 to 3.57 Å). Te1 has 2 Ag at 2.82 and 3.48 Å and 4 Te (2 at 2.87 and 2 at 3.36 Å). Te2 has 7 Ag at 2.82 to 3.22 Å. Te3 has 4 Ag at 2.79 to 3.09 Å and 2 Te at 2.87 and 3.36 Å.", "Formation energy: −0.053 eV per atom, from fcc Ag (space group Fm-3m) and trigonal Te (space group P3_121).", "Magnetism: no moments survive from a start with parallel spins.", "Band gap (r²SCAN+rVV10): 0.54 eV, indirect, from a point near k = (0, 0, 0.11) to Γ. At their nearest, the two edges' k-points lie 0.15 Å⁻¹ apart. The least direct gap is 0.57 eV, at Γ. Here k is in the reciprocal axes of the conventional cell.", "Band gap in r²SCAN+rVV10, with spin–orbit coupling: 0.49 eV, against 0.54 eV without it. With it the gap is direct, or nearly so.", "In r²SCAN+rVV10 the coupling raises the formation energy by 0.007 eV per atom, to −0.046."]}, "run_times": {"this_calculation": ["The learned potential PET-MAD, first guess at the structure, which DFT may not use (32 atoms): 17 s on 4 vCPUs (Intel Xeon).", "r²SCAN+rVV10 single point, 3 runs (32 atoms): from 17 s (48 k-points) to 22 s (64 k-points) on 16 vCPUs (AMD EPYC), summing to 59 s.", "r²SCAN+rVV10 single point (32 atoms, 18 k-points): 26 s on 4 vCPUs (AMD EPYC).", "r²SCAN+rVV10 relaxation (32 atoms, 24 k-points, 9 steps): 2.1 min on 16 vCPUs (Intel Xeon).", "r²SCAN+rVV10 single point with band energies, 2 runs (32 atoms, 30 k-points): 33 s (bands at 52 k-points) and 58 s (bands at 19 k-points) on 16 vCPUs.", "r²SCAN+rVV10+SOC single point with band energies (32 atoms, 18 k-points, bands at 13 k-points): 2.5 min on 16 vCPUs (Intel Xeon).", "Together these used 1.9 vCPU-hours."]}}